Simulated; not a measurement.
{"formula": "ZrTiSnC", "space_group": "P6_3mc", "property": "Bader charges", "method": {"name": "r²SCAN, with Bader's analysis of the density", "program": "our DFT code", "known_error": "In our tests on over 100 crystals, our DFT code's and VASP's mean charges of an element differed by 0.01 e in the median, and by about 0.3 e at most, in perchlorates, where our DFT code's match a calculation with all the electrons."}, "notes": ["A Bader charge is not an oxidation state: in a salt it's usually smaller, and in an alloy it also counts how the atoms share the space.", "Our own script averages the atoms' charges, and gives any maximum of the density on a bond between two like atoms of a non-metal or metalloid to those atoms.", "Electrons between the atoms, as in an electride, count as an atom's unless the density has a maximum there.", "The values leave out spin–orbit coupling."], "structure": {"cell": {"a": 3.27, "c": 14.239}, "sites": [["Zr", "2b", "1/3", "2/3", 0], ["Ti", "2b", "1/3", "2/3", 0.3339], ["Sn", "2b", "1/3", "2/3", 0.6733], ["C", "2a", 0, 0, 0.4083]], "relaxed_in": "r²SCAN", "starting_structure": "a calculated one from the Open Quantum Materials Database"}, "values": {"mean_charges_e": {"Zr": 1.55, "Ti": 1.52, "Sn": -0.92, "C": -2.14}, "mean_basin_volumes_Å3": {"Zr": 14.0, "Ti": 10.1, "Sn": 27.4, "C": 14.4}}, "ground_state": {"method": "r²SCAN", "program": "our DFT code", "energy_above_hull_meV_per_atom": 31, "magnetic_order": "none"}, "run_times": {"this_property": ["Our DFT code, r²SCAN single point with Bader charges (8 atoms, 900 k-points): 25 s on 4 vCPUs (AMD EPYC)."]}}